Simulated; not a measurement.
{"formula": "Rb2ThMo3O12", "space_group": "C2/c", "property": "large polarons", "method": {"name": "r²SCAN, by Fröhlich's model and Feynman's solution of it, from the band masses, the Born charges and the vibrations at Γ", "program": "dft", "known_error": "In our tests on six simple semiconductors and halides, the electrons' coupling lay within 20% of the value that follows from measurements in five (listed by Devreese, arXiv:cond-mat/0004497) and was half of it in CuCl (whose measured phonon we took from memory), and holes, edges of d or f bands and compounds of Pb, Bi or Po weren't tested."}, "notes": ["Spin–orbit coupling is left out. Where an edge is made of the levels of Th, other than s levels, it can change that carrier's mass severalfold, and the other values change with the mass.", "Masses are in electron masses, at the polar phonons' energy from each band edge, and α is the Fröhlich coupling. The model leaves out short-range forces, which can trap a carrier whatever its α.", "Here k is in the reciprocal vectors of the cell that is given.", "The remaining notes are on the crystal's structure and ground state.", "In a wide-gap oxide of Ti, V, Nb, Ta, Mo or W, the gap in r²SCAN is typically 0 to 15% below the measured edge of absorption, by our tests."], "structure": {"cell": {"a": 18.274, "b": 12.514, "c": 5.38, "beta": 104.75}, "sites": [["Rb", "8f", 0.1676, 0.122, 0.4299], ["Th", "4e", 0, 0.3754, 0.25], ["Mo", "4e", 0, 0.8476, 0.25], ["Mo", "8f", 0.1518, 0.3958, 0.8938], ["O", "8f", 0.0392, 0.2338, 0.5345], ["O", "8f", 0.0713, 0.4603, 0.6476], ["O", "8f", 0.0723, 0.072, 0.9211], ["O", "8f", 0.1056, 0.3203, 0.0951], ["O", "8f", 0.2017, 0.3071, 0.7581], ["O", "8f", 0.2148, 0.4777, 0.1068]], "relaxed_in": "r²SCAN", "starting_structure": "a measured one from the Crystallography Open Database"}, "values": {"electron_frohlich_coupling": 11.5, "electron_polaron_binding_meV": null, "electron_polaron_mass_m_e": null, "hole_frohlich_coupling": null, "hole_polaron_binding_meV": null, "hole_polaron_mass_m_e": null, "mean_longitudinal_polar_phonon_meV": 42}, "ground_state": {"method": "r²SCAN", "program": "dft", "energy_above_hull_meV_per_atom": 0, "magnetic_order": "none"}, "notes_on_the_results": {"notes": ["ε∞ is 3.31 and ε₀ is 9.42, and 1/ε∞ − 1/ε₀, as a mean over directions, is 0.192. The longitudinal polar modes that screen most lie between 15 and 117 meV. One mean stands for them only roughly.", "Electrons, at Γ: the conductivity mass is 6.3, and α uses ⟨√m⟩² = 9.9. Summed over the polar modes, α is 11.53, and with a mean phonon of 42 meV the length √(ħ/2mω) is 3.0 Å. The polaron is bound by 711 meV, and its mass is 3700. With the band's anisotropy, the coupling adds to the polaron's mass, to first order, as α = 19.52 would in a round band. By direction and band, the masses run from about 2.0 to 47 or more, so one mass stands for them only roughly. The polaron's binding and mass count as no value, since so strongly coupled a carrier may well trap itself and hop, which a large polaron's model doesn't describe.", "Holes, at the zone-boundary point k = (0.5, 0.5, 0): by our interpolation, one of their bands is flat, or curves the other way, in some direction, so no mass is given, and the model isn't applied.", "Each band within 0.12 eV of an edge is calculated out to 0.4 Å⁻¹ from it, and interpolated smoothly between the calculated directions. The conductivity mass is from the carriers' mean squared speed in those bands, by Boltzmann's weights. Their kT is set to two fifths of the phonons' energy, so that a parabolic band's current would be carried at that energy.", "For the coupling and the range of masses, a band is taken as a parabola in each direction, which understates α and the polaron's mass where it flattens further out. Where it doesn't reach the phonons' energy, the parabola is fitted where it comes nearest to that, and is rough. In the coupling, a split-off band counts by its Boltzmann factor at 300 K, or is left out if it's over 0.04 eV away and flat in some direction. A polaron's mass is the conductivity mass times the factor that Feynman's whole solution gives for the ellipsoid that best fits its band."]}, "run_times": {"this_property": ["r²SCAN DFPT Γ-point phonons, permittivity and Born charges with their ground state (36 atoms, 16 k-points, further k-points of its own for the field's response): 79 s on 16 vCPUs (AMD EPYC).", "r²SCAN single point with band energies, 2 runs (36 atoms, 16 k-points): 45 s (bands at 105 k-points) and 58 s (bands at 189 k-points) on 16 vCPUs (Intel Xeon).", "r²SCAN single point with band energies (36 atoms, 16 k-points, bands at 190 k-points): 2.4 min on 16 vCPUs (Intel Xeon).", "Together these used 87 vCPU-minutes."]}}